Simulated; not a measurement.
{"formula": "Eu2BiNbO6", "space_group": "C2/m", "property": "effective masses", "method": {"name": "r²SCAN without spin–orbit coupling or phonons, as the bare bands' conductivity masses, averaged over each edge's carriers at 300 K", "program": "The DFT code and BoltzTraP2 26.3.1", "known_error": "Our tests don't cover masses that fail their checks, or that are from a gap under 0.1 eV."}, "notes": ["Carrier masses, by BoltzTraP2 on the DFT code's bands in r²SCAN without spin–orbit coupling, whose gap is 0.06 eV. They are averaged over the carriers in all of a band edge's valleys at 300 K, with one relaxation time. Below, k is in the reciprocal axes of the conventional cell. The figures in these notes are only a guide, and aren't given as values.", "Values are capped at 50 mₑ. A heavier mass is only rough, and the interpolation's noise can make it far too light.", "r²SCAN puts europium's filled 4f states too high, so the holes here may be theirs where a real crystal's aren't.", "The remaining notes are on the crystal's structure and ground state.", "r²SCAN can make the volume of a compound of divalent Eu 5% too small.", "r²SCAN puts europium's filled 4f states too high, so the real gap may be much wider than r²SCAN's.", "r²SCAN can choose the wrong magnetic order, or give one to a crystal that really has none."], "caution": "Some of these results are doubtful; see the notes after them.", "values": {"electron_mass_mₑ": null, "hole_mass_mₑ": null}, "structure": {"cell": {"a": 10.042, "b": 5.861, "c": 5.96, "beta": 123.69}, "sites": [["Eu", "4i", 0.2463, 0, 0.7231], ["Bi", "2a", 0, 0, 0], ["Nb", "2d", 0, 0.5, 0.5], ["O", "4i", 0.2771, 0, 0.162], ["O", "8j", 0.0685, 0.2619, 0.3432]], "relaxed_in": "r²SCAN", "starting_structure": "a calculated one from the Open Quantum Materials Database"}, "ground_state": {"method": "r²SCAN", "program": "dft", "energy_above_hull_meV_per_atom": 146, "magnetic_order": "ferromagnetic", "kind_of_order_is_decided_in_this_method": false}, "notes_on_the_results": {"notes": ["Electrons, whose edge lies at the zone-boundary point k = (1, 0, −0.5): 0.51 mₑ along b, 0.52 at 3° from the normal to the ab plane and 0.90 at 3° from a, with a harmonic mean of 0.60. Their density-of-states mass, that of one band with both spins which would hold as many carriers as all their valleys do, is 0.45 mₑ. At the edge's own wavevector, the next band of its spin lies 0.43 eV higher. Among the states within 0.1 eV of the edge, that vertical distance falls to about 0.36 eV. The other spin's edge lies about 0.04 eV higher.", "Holes, whose edge lies at the zone-boundary point k = (0.5, 0.5, 0): 38.9 mₑ at 13° from c, 54 at 13° from the normal to the bc plane and 69 along b, with a harmonic mean of 51. Their density-of-states mass, that of one band with both spins which would hold as many carriers as all their valleys do, is 30.3 mₑ. At the edge's own wavevector, the next band of its spin lies 0.04 eV lower. Among the states within 0.1 eV of the edge, that vertical distance falls to zero. The other spin's edge lies about 2.33 eV lower.", "With a gap under 0.1 eV the masses are unsure, since a slight error in the levels could close it, or change a light mass greatly.", "The remaining notes are on the crystal's structure and ground state.", "Going by its formulas, the lowest mixture of competing phases holds more trivalent Eu than the crystal does. r²SCAN binds that ion too weakly, and so puts the crystal too low against that mixture.", "The magnetic order is undecided, since the lowest states are too close to rank with confidence."]}, "run_times": {"this_property": ["r²SCAN single point with band energies, 5 runs (10 atoms, 600 k-points, spin-polarised): from 37 s (bands at 320 k-points) to 78 s (bands at 261 k-points) on 16 vCPUs (Intel Xeon), summing to 4.4 min.", "BoltzTraP2, band interpolation and Boltzmann transport (10 atoms, 18 bands, 615 irreducible k-points): 23 s on 4 vCPUs (AMD EPYC).", "Together these used 72 vCPU-minutes."]}}